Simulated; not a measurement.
{"property": "how strain changes a hop's barrier", "host": "wurtzite GaN", "formula": "GaN", "defect": "Si on a site of Ga paired with a vacancy of Ga", "symbol": "Si_Ga–v_Ga", "method": "Plane-wave PAW DFT, in a supercell of 156 sites with one k-point away from Γ, Gaussian smearing of 0.01 eV and no symmetry, at 0 K and without vibrations, dispersion or spin–orbit coupling. The starts are the lowest form and the highest saddle of the lowest path for long-range travel that a search with elastic bands had found in r²SCAN, without strain and with an older build. That path keeps the vacancy within 4.5 Å of the guest. r²SCAN relaxed the atoms to 0.005 eV/Å without strain, and to 0.01 at each strain of the series. The saddle, to twice those forces, came from a minimum-mode search that tested its curvature and order once but not its ends, and was mostly followed by relaxations across that mode and our own Newton steps along it. HSE06 and PBEsol each moved the atoms again, without strain. Each method has its own lattice and elastic constants, and its cutoff's middle is 570 eV in r²SCAN, 510 eV in HSE06 and 510 eV in PBEsol. Each relaxed cell was searched for lower electronic states. A strained one starts from the unstrained structure and magnetic order, so another form may come lower under strain. Dipoles come from the stress less the perfect supercell's, averaged over the defect's own symmetry. Charged formation energies have Kumagai and Oba's correction, with r²SCAN's static permittivity and its slope in the strain. Their dipoles take the band edge's own slope, in place of the program's estimated offset. A barrier is a plain difference of energies.", "known_error": "This kind missed its check against measurements. The main methods missed five measured migration volumes, all small, by 93% of their mean size on average. Only one was in a host with a gap, germanium, where r²SCAN has the right sign but over twice the size. No saddle's anisotropy was checked. A migration volume can depend on the supercell's size, mostly in oxides and Ge. In r²SCAN a larger supercell changed 13 of 77 migration volumes by over 10% and 0.5 Å³, with a median of 19% among those. Ten of them were among the 32 in oxides, and two among the five in Ge.", "definitions": "Strain and stress are positive in tension. The conventional cell's a lies along x and its b in the plane of x and y, and tensors are listed as xx, yy, zz, yz, xz and xy. The elastic dipole is minus the formation energy's slope in the strain, with the atoms' chemical potentials fixed. The relaxation volume is that energy's slope in the pressure, where 1 Å³ is 6.24 meV/GPa. It's the crystal's change of volume at a fixed number of sites. An atom's listed neighbours are only its nearest, and may leave out bonds that are over about a tenth longer. So these volumes and the series leave out the new site that a vacancy's atom may take elsewhere, which its formation volume and enthalpy would include. A charged defect's values depend on where its electrons go, and have the Fermi level tied to the valence band's top unless they name the conduction band. Where a strain splits either edge, dipoles and slopes take its mean. The barrier is the saddle's energy over the lowest form's, which needn't lie beside it, and leaves out the defect's formation. The migration dipole is the saddle's less the mean over the lowest form's orientations, and a positive migration volume means that pressure raises the barrier. Under biaxial strain the crystal is a film on the named plane with a free face, and under uniaxial stress a bar along the named direction with free sides, both by linear elasticity. Slopes are for the printed orientation under each equivalent plane or direction. The series takes at each sign the one that lowers the energy most, as if the defect could turn, and does so for the form and the saddle separately, so it gives the easiest copy of this hop, which needn't be enough for long-range travel. The barrier's slopes hold only while a strain splits the lowest form's orientations by less than kT.", "notes": ["Another form lay within 0.15 eV of the lowest, and could fall below it under strain.", "This charge needn't be the stable one at a given Fermi level.", "Without strain, one such path runs only within one plane, or any equivalent one, and the search found none as low that spreads further."], "host_crystal": {"space_group": "P6_3mc", "a_b_c_Å": {"r²SCAN": [3.184, 3.184, 5.184], "HSE06": [3.185, 3.185, 5.178], "PBEsol": [3.183, 3.183, 5.185]}, "volume_per_atom_Å3": {"r²SCAN": 11.38, "HSE06": 11.37, "PBEsol": 11.37}, "bulk_modulus_GPa": {"r²SCAN": 196, "HSE06": 199, "PBEsol": 189}, "elastic_constants_in_r²SCAN_GPa": {"C11": 362, "C12": 133, "C13": 94, "C33": 400, "C44": 98, "C66": 115}, "band_gap_eV": {"r²SCAN": 2.37, "HSE06": 3.22, "PBEsol": 1.89}, "gap_under_pressure_meV_per_GPa": {"r²SCAN": 35.7, "HSE06": 38.6, "PBEsol": 34.9}}, "lowest_form": {"charge": -2, "net_spin_μB": 0, "structure_in_r²SCAN": {"point_group_within_0.1_Å": "m", "in_words": "One Si has 4 N at 1.69 to 1.81 Å, and lies on a site of Ga, which in the perfect crystal has 4 neighbours at a mean 1.95 Å. A site of Ga, which in the perfect crystal has 4 neighbours at a mean 1.95 Å, is empty, with 4 N at 2.11 to 2.27 Å from its middle. The host's other largest moves are N by 0.35 Å.", "nearest_atoms_Å": ["Si -0.81 0.47 -1.29", "N -0.99 0.57 0.39", "N 0.66 -0.38 -1.90", "N -2.25 -0.40 -1.94", "N -0.78 2.15 -1.94", "N 0.81 -2.47 0.60", "N 2.55 0.54 0.60", "N 0.81 -0.47 3.42"]}, "Bader_charges_and_volumes_in_r²SCAN": "Si +3.14 e and 3.4 Å³; the perfect host's Ga +1.67 e and 9.2 Å³; the perfect host's N -1.67 e and 13.6 Å³", "elastic_dipole_eV": {"r²SCAN": [-5.3, -5.3, 0.5, -0.7, 1.2, 0.0], "HSE06": [-4.2, -4.2, 1.1, -0.7, 1.2, 0.0], "PBEsol": [-5.3, -5.3, 0.5, -0.6, 1.0, 0.0]}, "relaxation_volume_Å3": {"r²SCAN": -2.8, "HSE06": -2.0, "PBEsol": -2.9}, "relaxation_volume_with_the_Fermi_level_at_the_conduction_band_Å3": {"r²SCAN": -14.2, "HSE06": -14.3, "PBEsol": -14.1}}, "saddle": {"charge": -2, "net_spin_μB": 0, "structure_in_r²SCAN": {"point_group_within_0.1_Å": "m", "in_words": "One Si lies between the sites, with 1 N at 1.66 Å. A site of Ga, which in the perfect crystal has 4 neighbours at a mean 1.95 Å, is empty, with 4 N at 1.86 to 2.11 Å from its middle. A second has the same distances.", "nearest_atoms_Å": ["Si 0.00 0.25 0.21", "N 0.00 -1.10 -0.77", "N 1.36 -0.04 1.74", "N -1.36 -0.04 1.74", "N 1.38 1.65 -0.63", "N -1.38 1.66 -0.63", "N 3.32 -1.12 -0.78", "N -3.32 -1.12 -0.78"]}, "Bader_charges_and_volumes_in_r²SCAN": "Si +2.90 e and 4.7 Å³", "elastic_dipole_eV": {"r²SCAN": [-17.5, -2.4, -6.5, 5.0, 0.0, 0.0], "HSE06": [-17.1, -1.7, -6.6, 5.2, 0.0, 0.0], "PBEsol": [-17.3, -2.9, -6.5, 4.7, 0.0, 0.0]}, "relaxation_volume_Å3": {"r²SCAN": -7.2, "HSE06": -6.8, "PBEsol": -7.5}, "relaxation_volume_with_the_Fermi_level_at_the_conduction_band_Å3": {"r²SCAN": -18.6, "HSE06": -19.2, "PBEsol": -18.7}}, "hop": {"largest_moves_between_its_ends": "Si by (3.2, 0.0, 0.0) Å", "barrier_eV": {"r²SCAN": 3.54, "HSE06": 3.64, "PBEsol": 3.18}, "migration_dipole_eV": {"r²SCAN": [-12.2, 3.0, -6.9, 5.0, 0.0, 0.0], "HSE06": [-12.9, 2.6, -7.7, 5.2, 0.0, 0.0], "PBEsol": [-12.0, 2.4, -7.0, 4.7, 0.0, 0.0]}, "migration_volume_Å3": {"r²SCAN": -4.4, "HSE06": -4.8, "PBEsol": -4.7}, "slopes_of_the_barrier": {"meV_per_%_of_biaxial_strain": {"(0 0 1)": {"r²SCAN": 59, "HSE06": 67, "PBEsol": 62}}, "meV_per_%_of_strain_under_uniaxial_stress": {"[1 0 0]": {"r²SCAN": 120, "HSE06": 125, "PBEsol": 117}, "[1 1 0], [0 1 0]": {"r²SCAN": -30, "HSE06": -28, "PBEsol": -27}}}, "classical_rates_with_an_assumed_prefactor_of_1e13_per_s": {"at_400_°C": {"log10_of_hops_per_s": {"r²SCAN": -13.5, "HSE06": -14.3, "PBEsol": -10.8}, "factor_at_1_GPa_of_pressure": {"r²SCAN": 1.6, "HSE06": 1.7, "PBEsol": 1.7}, "range_of_the_methods_in_decades": 3.5}, "at_1000_°C": {"log10_of_hops_per_s": {"r²SCAN": -1.0, "HSE06": -1.4, "PBEsol": 0.4}, "factor_at_1_GPa_of_pressure": {"r²SCAN": 1.3, "HSE06": 1.3, "PBEsol": 1.3}, "range_of_the_methods_in_decades": 1.8}}}, "agreement_of_the_methods": "Each of the defect's volumes and slopes has 3 methods. Of the 8 that aren't close to zero, they agree on every sign, and their range is a median 10% of the largest size. With r²SCAN in a supercell of 312 sites with its own shape and k-point, the migration volume is -4.5 Å³ against -4.4, which differs by 1% of the host's volume per atom. Its dipole's components change by up to 0.3 eV and its principal values by 0.3, of at most 12.2. The barrier there is 3.48 eV against 3.54, a change of 2%.", "series_in_r²SCAN": {"hydrostatic_pressure": {"volume_change_%": [-1.5, 0.0, 1.5], "pressure_GPa": [3.05, 0.0, -2.84], "lowest_form": {"mean_distance_from_Si_to_its_4_nearest_N_Å": [1.767, 1.775, 1.782], "mean_distance_from_an_empty_site_of_Ga_to_its_neighbours_Å": [2.125, 2.157, 2.189]}, "saddle": {"mean_distance_from_Si_to_its_1_nearest_N_Å": [1.66, 1.664, 1.668], "mean_distance_from_an_empty_site_of_Ga_to_its_neighbours_Å": [1.934, 1.954, 1.974]}, "barrier_eV": [3.451, 3.535, 3.612]}, "biaxial_strain_on_(0 0 1)": {"strain_%": [-2.0, -1.0, 0.0, 1.0, 2.0], "stress_GPa": [-9.67, -4.67, 0.0, 4.32, 8.31], "volume_change_per_unit_strain": 1.53, "lowest_form": {"mean_distance_from_Si_to_its_4_nearest_N_Å": [1.757, 1.766, 1.775, 1.783, 1.792], "mean_distance_from_an_empty_site_of_Ga_to_its_neighbours_Å": [2.089, 2.123, 2.157, 2.193, 2.229]}, "saddle": {"mean_distance_from_Si_to_its_1_nearest_N_Å": [1.655, 1.66, 1.664, 1.668, 1.669], "mean_distance_from_an_empty_site_of_Ga_to_its_neighbours_Å": [1.91, 1.931, 1.954, 1.978, 2.008]}, "barrier_eV": [3.399, 3.471, 3.535, 3.586, 3.615]}, "uniaxial_stress_along_[1 0 0]_unless_another_is_named": {"strain_%": [-1.0, 0.0, 1.0], "stress_GPa": [-3.1, 0.0, 2.98], "volume_change_per_unit_strain": 0.52, "lowest_form": {"mean_distance_from_Si_to_its_4_nearest_N_Å": [1.772, 1.775, 1.778], "mean_distance_from_an_empty_site_of_Ga_to_its_neighbours_Å": [2.145, 2.157, 2.17]}, "saddle": {"direction": ["[1 0 0]", null, "[1 1 0]"], "mean_distance_from_Si_to_its_1_nearest_N_Å": [1.666, 1.664, 1.667], "mean_distance_from_an_empty_site_of_Ga_to_its_neighbours_Å": [1.946, 1.954, 1.962]}, "barrier_eV": [3.414, 3.535, 3.503]}}, "run_times": ["r²SCAN relaxation and search for lower states of the perfect supercell, in the DFT code (156 atoms): 181 s on 8 vCPUs (AMD EPYC).", "r²SCAN relaxation and search for lower states, in the DFT code (155 atoms): 157 s on 8 vCPUs (AMD EPYC).", "r²SCAN relaxations and searches for lower states under strain of the perfect supercell, in the DFT code, 4 runs (156 atoms): 207 to 513 s each on 8 vCPUs (AMD EPYC).", "r²SCAN relaxations and searches for lower states under strain, in the DFT code (155 atoms): 967 s on 8 vCPUs (AMD EPYC).", "r²SCAN saddle search and search for lower states, in the DFT code (155 atoms): 841 s on 8 vCPUs (Intel Xeon).", "r²SCAN saddle searches and searches for lower states under strain, in the DFT code (155 atoms): 1,014 s on 8 vCPUs (AMD EPYC).", "HSE06 relaxation and search for lower states of the perfect supercell, in the DFT code (156 atoms): 30 s on one H200.", "HSE06 relaxation and search for lower states, in the DFT code (155 atoms): 37 s on one H200.", "HSE06 saddle search and search for lower states, in the DFT code (155 atoms): 31 s on one H200.", "PBEsol relaxation and search for lower states of the perfect supercell, in the DFT code (156 atoms): 77 s on 8 vCPUs (AMD EPYC).", "PBEsol relaxation and search for lower states, in the DFT code (155 atoms): 74 s on 8 vCPUs (AMD EPYC).", "PBEsol saddle search and search for lower states, in the DFT code (155 atoms): 93 s on 8 vCPUs (AMD EPYC).", "r²SCAN relaxation and search for lower states of the perfect supercell, in the DFT code (312 atoms): 165 s on 32 vCPUs (AMD EPYC).", "r²SCAN relaxation and search for lower states, in the DFT code (311 atoms): 220 s on 32 vCPUs (AMD EPYC).", "r²SCAN saddle search and search for lower states, in the DFT code (311 atoms): 175 s on 32 vCPUs (AMD EPYC)."]}